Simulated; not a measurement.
{"formula": "WMoSe4", "space_group": "P-3m1", "property": "band gap under pressure", "method": {"name": "r²SCAN+rVV10, from cells of slightly less and more volume with the shape and atoms relaxed, at 0 K", "program": "dft", "known_error": "In our tests of r²SCAN on nine mostly stiff crystals without moments, the gap's dE/d ln V was on average 1.0 eV from the measured one and its dE/dP 7 meV per GPa, though a soft crystal's error per GPa can be many times that."}, "notes": ["Its molecules, chains or layers are only weakly bound to one another, so the modulus, and any slope per GPa, is rough.", "The slopes leave out spin–orbit coupling, which can change them."], "caution": "The crystal's structure or ground state is in some doubt; see the notes after the results.", "values": {"gap_slope_with_pressure_meV_per_GPa": -83.1, "gap_slope_with_log_volume_eV": 3.24, "least_direct_gap_slope_with_log_volume_eV": -1.05, "hydrostatic_bulk_modulus_GPa": 39.0}, "structure": {"cell": {"a": 3.303, "c": 26.241}, "sites": [["W", "2d", "1/3", "2/3", 0.1252], ["Mo", "2d", "1/3", "2/3", 0.6247], ["Se", "2d", "1/3", "2/3", 0.3121], ["Se", "2d", "1/3", "2/3", 0.4384], ["Se", "2d", "1/3", "2/3", 0.8113], ["Se", "2d", "1/3", "2/3", 0.9382]], "relaxed_in": "r²SCAN+rVV10", "starting_structure": "a calculated one from the Alexandria database"}, "ground_state": {"method": "r²SCAN+rVV10", "program": "dft", "energy_above_hull_meV_per_atom": 1, "band_gap_eV": 0.99, "band_gap_with_spin_orbit_eV": 0.95, "magnetic_order": "none"}, "notes_on_the_results": {"notes": ["With 2% less and more volume (steps of 0.02 in ln V), and the shape and atoms relaxed, the pressure changes by +0.88 and −0.68 GPa, which is a bulk modulus of 39.0 GPa. Each 1% of volume changes a by 0.12% and c by 0.76%.", "The r²SCAN+rVV10 gap changes by −67 meV when squeezed and by +62 meV when stretched, so dE/d ln V is 3.24 eV and dE/dP is −83.1 meV per GPa.", "The least direct gap changes by +20 meV when squeezed and by −22 meV when stretched, so its dE/d ln V is −1.05 eV and its dE/dP is 26.9 meV per GPa.", "The remaining notes are on the crystal's structure and ground state.", "At its size, the gap in r²SCAN+rVV10 is typically 20 to 40% too narrow, by our tests, and can be under half the real one."]}, "run_times": {"this_property": ["r²SCAN+rVV10 relaxation in a fixed cell, 5 runs (12 atoms, 225 k-points): from 9 s (1 step) to 15 s (4 steps) on 16 vCPUs (AMD EPYC), summing to 64 s.", "r²SCAN+rVV10 single point with band energies (12 atoms, 144 k-points, bands at 29 k-points): 6 s on 16 vCPUs (AMD EPYC).", "r²SCAN+rVV10 single point with band energies, 2 runs (12 atoms, 49 k-points, bands at 29 k-points): 12 to 13 s each on 4 vCPUs (AMD EPYC).", "Together these used 20 vCPU-minutes."]}}